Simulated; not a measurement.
{"formula": "BaCuSF", "space_group": "P4/nmm", "property": "relaxed structure and ground state", "method": {"name": "LAK", "program": "VASP 6.6.1", "in_general": "The crystal is relaxed with density functional theory in VASP, a plane-wave PAW code, using LAK, a meta-GGA functional, with spin. DFT starts from a learned potential's guess (PET-MAD or PET-OMat) where that lies near the starting structure, and from the starting structure too where the guess goes far. A few collinear magnetic orders are tried wherever a moment survives, and the relaxation keeps the starting symmetry unless such an order lowers it. All this is at 0 K, for perfectly ordered crystals, without zero-point energy, spin–orbit coupling, a Hubbard U or long-range dispersion forces. VASP gives the energies, forces and stresses, and our own optimiser moves the atoms and the cell, with the stress corrected for the finite cutoff."}, "structure": {"origin_choice": 2, "cell": {"a": 4.151, "c": 9.173}, "sites": [["Ba", "2c", 0.25, 0.25, 0.3229], ["Cu", "2a", 0.75, 0.25, 0], ["S", "2c", 0.25, 0.25, 0.8547], ["F", "2b", 0.75, 0.25, 0.5]], "relaxed_in": "LAK", "starting_structure": "a calculated one from the Materials Project", "before_relaxation": {"space_group": "P4/nmm", "origin_choice": 2, "cell": {"a": 4.13, "c": 9.106}, "sites": [["Ba", "2c", 0.25, 0.25, 0.3199], ["Cu", "2a", 0.75, 0.25, 0], ["S", "2c", 0.25, 0.25, 0.8565], ["F", "2b", 0.75, 0.25, 0.5]]}}, "values": {"volume_Å3_per_atom": 19.76, "density_g_per_cm3": 5.29, "formation_energy_eV_per_atom": -2.322, "band_gap_eV": 2.04, "least_direct_gap_eV": 2.04, "magnetic_order": "none"}, "notes_on_the_results": {"notes": ["Relaxed BaCuSF: space group P4/nmm, 8 atoms in the primitive cell, 19.76 Å³ per atom, 5.29 g/cm³", "Neighbours: Ba has 4 F at 2.64 Å and 4 S at 3.36 Å [BaF₄S₄ square antiprism]. Cu has 4 S at 2.47 Å and 4 Cu at 2.94 Å [CuS₄ tetrahedron, angles 107 to 115°]. S has 4 Cu at 2.47 Å and 4 Ba at 3.36 Å. F has 4 Ba at 2.64 Å. The shortest Ba–Cu distance is 3.62 Å.", "Formation energy: −2.322 eV per atom, from bcc Ba (space group Im-3m), fcc Cu (space group Fm-3m), orthorhombic S₈ (space group Fddd) and F₂ molecules.", "Magnetism: no moments survive from a start with parallel spins.", "Band gap (LAK): 2.04 eV, direct, at Γ."]}, "run_times": {"this_calculation": ["VASP, LAK single point, 2 runs (8 atoms): 96 s (32 k-points, spin-polarised, light settings) and 2.3 min (128 k-points) on 4 vCPUs (AMD EPYC).", "The learned potential PET-OMat, finite-difference Hessian to precondition DFT's relaxation (8 atoms): 10 s on 4 vCPUs (AMD EPYC).", "VASP, LAK relaxation (8 atoms, 32 k-points, 4 steps): 3.5 min on 4 vCPUs (AMD EPYC).", "VASP, LAK single point with band energies (8 atoms, 64 k-points, bands at 61 k-points): 5.8 min on 4 vCPUs (AMD EPYC).", "Together these used 54 vCPU-minutes."]}}